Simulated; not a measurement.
{"series": "CH2CHC(O)CHCCHC* → CHCHC(O)CHCCHC* + H*, on the clean faces of conductors", "what_changes": "the face", "about": "These values are gathered from the members' own records, and the series may have further members that aren't given here. A pair of members is compared in the methods that have both. The methods disagree on it if two put it in opposite orders, each by more than any stated margin, and it's otherwise too close to tell if one is within that margin. Signs are counted likewise. A percentage is null where the mean size is within the margin. Agreement between methods doesn't show that they're right.", "quantities": [{"quantity": "the reaction's energy, in eV", "methods_and_checks": ["Plane-wave PAW DFT. rev-vdW-DF2 made the structures and vibrations, from starts that learned potentials proposed, and r²SCAN+rVV10, optB88-vdW and RPBE are single points on those structures. optB88-vdW is close kin to rev-vdW-DF2, so their agreement shows little, and RPBE has no dispersion, so it binds large fragments too weakly. A star marks what is adsorbed. Each fragment is alone in its cell on a clean face, where a film that grows is crowded and rough. Energies are electronic, with no zero-point energy unless they say so. Against 9 binding energies of H, O and small molecules on Ru, Rh and Ir, derived from measurements, the mean absolute error was 0.33 eV (29% of the mean size) in rev-vdW-DF2, 0.49 (43%) in r²SCAN+rVV10, 0.33 (29%) in optB88-vdW and 0.29 (25%) in RPBE. In rev-vdW-DF2, all of them were too strong. RPBE's error is mostly that of NH₃ and two alkanes, which it binds too weakly or not at all. In rev-vdW-DF2, 7 differences between them of over 0.2 eV (0.61 on average) were 25% off, and 100% had the right sign. So rev-vdW-DF2 missed our pass mark (0.2 eV and 25%, with differences under 50% off and 85% right in sign). Trends between faces are barely tested. No measured case had a halogen, a precursor or a large ligand, or was on Mo or a compound."], "members": [{"member": "Ni(111)", "rev-vdW-DF2": 0.08, "r²SCAN+rVV10": 0.09, "optB88-vdW": 0.17, "RPBE": 0.16}, {"member": "Ru(0001)", "rev-vdW-DF2": -0.26, "r²SCAN+rVV10": -0.3, "optB88-vdW": -0.16, "RPBE": -0.18}], "agreement": {"margin": 0.05, "all methods but RPBE": {"on_each_member's_sign": {"agree": 2, "disagree": 0}, "on_each_pair's_order": {"agree": 1, "disagree": 0}}, "all methods": {"on_each_member's_sign": {"agree": 2, "disagree": 0}, "on_each_pair's_order": {"agree": 1, "disagree": 0}}, "r²SCAN+rVV10 against rev-vdW-DF2": {"on_each_member's_sign": {"agree": 2, "disagree": 0}, "on_each_pair's_order": {"agree": 1, "disagree": 0}, "mean_difference": -0.015, "mean_absolute_difference_as_percent_of_the_mean_size": 14.7, "mean_absolute_difference_in_changes_between_members_as_percent_of_their_mean_size": 14.7}, "optB88-vdW against rev-vdW-DF2": {"on_each_member's_sign": {"agree": 2, "disagree": 0}, "on_each_pair's_order": {"agree": 1, "disagree": 0}, "mean_difference": 0.095, "mean_absolute_difference_as_percent_of_the_mean_size": 55.9, "mean_absolute_difference_in_changes_between_members_as_percent_of_their_mean_size": 2.9}, "RPBE against rev-vdW-DF2": {"on_each_member's_sign": {"agree": 2, "disagree": 0}, "on_each_pair's_order": {"agree": 1, "disagree": 0}, "mean_difference": 0.08, "mean_absolute_difference_as_percent_of_the_mean_size": 47.1, "mean_absolute_difference_in_changes_between_members_as_percent_of_their_mean_size": 0.0}}}, {"quantity": "the barrier, as the rise from the reactants to the highest of them, the top and the products, in eV", "methods_and_checks": ["Plane-wave PAW DFT. rev-vdW-DF2 made the structures and vibrations, from starts that learned potentials proposed, and r²SCAN+rVV10, optB88-vdW and RPBE are single points on those structures. optB88-vdW is close kin to rev-vdW-DF2, so their agreement shows little, and RPBE has no dispersion, so it binds large fragments too weakly. A star marks what is adsorbed. Each fragment is alone in its cell on a clean face, where a film that grows is crowded and rough. Energies are electronic, with no zero-point energy unless they say so. Against 15 barriers of small molecules on Ru, Rh, Ir and NiAl, derived from measurements (three are those of functionals that match molecular beams, one of them RPBE), the mean absolute error was 0.41 eV (46% of the mean size) in rev-vdW-DF2, 0.50 (55%) in r²SCAN+rVV10, 0.35 (39%) in optB88-vdW and 0.16 (18%) in RPBE. On average rev-vdW-DF2 put the 7 from the gas 0.56 eV (77%) too low, the 5 splittings on the surface 0.29 eV (31%) too low and the 3 recombinations 0.28 eV (22%) too high. In rev-vdW-DF2, 29 differences between them of over 0.2 eV (0.87 on average) were 58% off, and 86% had the right sign. So rev-vdW-DF2 missed our pass mark (0.2 eV and 25%, with differences under 50% off and 85% right in sign). RPBE met it. Trends between faces are barely tested. No measured case had a halogen, a precursor or a large ligand, or was on Mo or a silicide."], "members": [{"member": "Ni(111)", "rev-vdW-DF2": 0.92, "r²SCAN+rVV10": 1.0, "optB88-vdW": 0.98, "RPBE": 1.0}, {"member": "Ru(0001)", "rev-vdW-DF2": 0.38, "r²SCAN+rVV10": 0.39, "optB88-vdW": 0.45, "RPBE": 0.46}], "agreement": {"margin": 0.05, "all methods but RPBE": {"on_each_member's_sign": {"agree": 2, "disagree": 0}, "on_each_pair's_order": {"agree": 1, "disagree": 0}}, "all methods": {"on_each_member's_sign": {"agree": 2, "disagree": 0}, "on_each_pair's_order": {"agree": 1, "disagree": 0}}, "r²SCAN+rVV10 against rev-vdW-DF2": {"on_each_member's_sign": {"agree": 2, "disagree": 0}, "on_each_pair's_order": {"agree": 1, "disagree": 0}, "mean_difference": 0.045, "mean_absolute_difference_as_percent_of_the_mean_size": 6.9, "mean_absolute_difference_in_changes_between_members_as_percent_of_their_mean_size": 13.0}, "optB88-vdW against rev-vdW-DF2": {"on_each_member's_sign": {"agree": 2, "disagree": 0}, "on_each_pair's_order": {"agree": 1, "disagree": 0}, "mean_difference": 0.065, "mean_absolute_difference_as_percent_of_the_mean_size": 10.0, "mean_absolute_difference_in_changes_between_members_as_percent_of_their_mean_size": 1.9}, "RPBE against rev-vdW-DF2": {"on_each_member's_sign": {"agree": 2, "disagree": 0}, "on_each_pair's_order": {"agree": 1, "disagree": 0}, "mean_difference": 0.08, "mean_absolute_difference_as_percent_of_the_mean_size": 12.3, "mean_absolute_difference_in_changes_between_members_as_percent_of_their_mean_size": 0.0}}}]}